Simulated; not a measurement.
{"formula": "B4C", "space_group": "Cm", "property": "surface energy and band edges", "of": {"face": "(1 0 0)", "terminations": ["half a plane of B, with B at 0.19 Å, B at 1.08 Å, 2 B at 1.29 Å and C at 1.59 Å beneath it as cut", "half a plane of B, with C at 0.37 Å beneath it as cut"]}, "method": {"name": "r²SCAN on a slab", "program": "dft"}, "notes": ["The cut leaves half of one plane on each side, and a face that ends in a whole plane can have very different values.", "The cut breaks 24.8 B–B (1.74 to 1.83 Å) and 7.1 B–C (1.60 to 1.73 Å) bonds per nm², for the two new faces together.", "The slab's two sides differ, so its energy and stress are their means, and any pair of numbers is in the order of the terminations.", "The slab is bare and stoichiometric. A learned potential (PET-OMat) chose its cut.", "The remaining notes are on the crystal's structure and ground state.", "The gap in r²SCAN is typically 20 to 30% too narrow, by our tests."], "caution": "Some of these results are doubtful; see the notes after them.", "structure": {"cell": {"a": 8.753, "b": 5.594, "c": 5.045, "beta": 118.8}, "sites": [["B", "2a", 0, 0, 0], ["B", "2a", 0.1852, 0, 0.6568], ["B", "2a", 0.3834, 0, 0.6312], ["B", "2a", 0.6939, 0, 0.8083], ["B", "4b", 0.0249, 0.1625, 0.324], ["B", "4b", 0.1327, 0.2568, 0.1185], ["B", "4b", 0.2509, 0.2543, 0.5141], ["B", "4b", 0.3566, 0.161, 0.304], ["C", "2a", 0.1965, 0, 0.9944], ["C", "2a", 0.5729, 0, 0.9232], ["C", "2a", 0.8177, 0, 0.701]], "relaxed_in": "r²SCAN", "starting_structure": "a calculated one from the Alexandria database", "slab": {"atoms": 150, "thickness_A": 19.2, "surface_cell": {"a": 5.04, "b": 11.19, "gamma": 90.0}}}, "values": {"mean_surface_energy_J_per_m2": null, "ionisation_energy_eV": null, "electron_affinity_eV": null}, "ground_state": {"method": "r²SCAN", "program": "dft", "energy_above_hull_meV_per_atom": 0, "magnetic_order": "none"}, "notes_on_the_results": {"notes": ["As cut, the slab has an electric field inside, from a polar cut or from charge that passes between its sides, and it wasn't relaxed. Another termination of this face needn't have one. Such a field tilts a slab's levels, and makes its energy depend on its thickness. So its figures are unreliable, and none is given as a value."], "on_the_method": {"known_error": "None applies, since it gives no value."}}, "run_times": {"this_property": ["The learned potential PET-OMat, first guess at the structure, which DFT may not use (15 atoms): 10 s on 4 vCPUs (Intel Xeon).", "The learned potential PET-OMat, screening and relaxations of candidate slabs, 5 runs (at most 128 atoms): from 3.1 min (1 face) to 14 min (12 faces) on 16 vCPUs (AMD EPYC), summing to 30 min.", "r²SCAN single point, 27 runs: from 3 s (30 atoms, 56 k-points) to 17 min (150 atoms, 60 k-points, cell with vacuum) on 16 vCPUs, summing to 59 min.", "r²SCAN single point, 6 runs: from 5 s (15 atoms, 96 k-points) to 25 s (45 atoms, 16 k-points, cell with vacuum) on 4 vCPUs (AMD EPYC), summing to 61 s.", "r²SCAN relaxation in a fixed cell, 3 runs (cell with vacuum): from 1.8 min (45 atoms, 49 k-points, 5 steps) to 2.5 min (75 atoms, 49 k-points, 4 steps) on 16 vCPUs (AMD EPYC), summing to 6.1 min.", "HSE06 single point with band energies (15 atoms, 60 k-points, bands at 4 k-points): 17 s on 16 vCPUs (AMD EPYC).", "r²SCAN single point with band energies, 2 runs (15 atoms, 60 k-points, bands at 1 k-point): 5 s each on 4 vCPUs (AMD EPYC).", "HSE06 single point (45 atoms, 16 k-points, cell with vacuum): 4.4 min on 16 vCPUs (AMD EPYC).", "Together these used 27 vCPU-hours.", "These runs were for 8 cuts of its faces together."]}}